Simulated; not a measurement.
{"formula": "Co4Ni4Rh", "space_group": "I4/mmm", "property": "optical response and colour of a metal", "method": {"name": "r²SCAN", "program": "dft", "known_error": "In our tests on 21 metals, its reflectance near 633 nm missed the measured one by 4 percentage points in the median, but by 19 to 28 in copper, TiN and AuAl₂, and in an earlier test by 38 in VN."}, "notes": ["The spectrum is that of independent particles, without local fields or spin–orbit coupling. The free electrons' damping isn't calculated, but taken as 0.1 eV. The transitions between bands are smeared by 0.1 eV, and their lifetimes, which would smooth peaks and dips, are left out.", "A reflectance is a flat surface's at normal incidence, and the colour is that of its mirror reflection in daylight. They and ε are means over polarisations. The film is free-standing and has that mean ε, and the sunlight is AM1.5G. The sphere is far smaller than the wavelength, and a value for a range is a mean over photon energy.", "These are the figures of the magnetic order that is given, and can change much with that order. The plasma energy and colour can be far off if the moments are false.", "The lowest plasmon is taken as the first energy at which ε₁ rises through zero with an ε₂ under 2, or under 5 if that zero is sharp.", "The remaining notes are on the crystal's structure and ground state.", "r²SCAN puts the magnetic metals Cr, Fe and Co too low in energy beside many of their compounds, so one that has been made can seem unstable, most of all where that element is among its competing phases.", "r²SCAN can give a metal moments that are too large, or that the real one lacks, and can choose the wrong order."], "caution": "The crystal's structure or ground state is in some doubt; see the notes after the results.", "structure": {"cell": {"a": 7.465, "c": 3.572}, "sites": [["Co", "8h", 0.3288, 0.3288, 0], ["Ni", "8i", 0.3378, 0, 0], ["Rh", "2a", 0, 0, 0]], "relaxed_in": "r²SCAN", "starting_structure": "a calculated one from the Alexandria database"}, "values": {"unscreened_plasma_energy_of_free_electrons_eV": 6.08, "least_unscreened_plasma_energy_over_polarisations_eV": 5.99, "polarisation_of_plasmon_and_onset": "none, as they are those of the mean ε", "lowest_plasmon_eV": null, "interband_onset_eV": null, "reflectance_percent": {"450 nm": 66, "550 nm": 64, "633 nm": 64, "650 nm": 65}, "permittivity_at_633_nm": {"ε1": -8.8, "ε2": 25}, "interband_ε2": {"0.5 eV": 104, "0.75 eV": 52, "1 eV": 39, "1.25 eV": 33, "1.5 eV": 29, "2 eV": 24, "3 eV": 15, "5 eV": 4.8}, "plasmonic_quality_−ε1/ε2_at_633_nm": 0.36, "colour_CIELAB": {"L*": 84, "a*": 1, "b*": -1, "C*": 1}, "sunlight_absorbed_by_an_opaque_piece_percent": 29, "daylight_through_a_10_nm_film_percent": 17, "width_of_hyperbolic_range_eV": 0.0, "absorption_of_a_small_sphere_in_water_um2_per_um3": {"400 to 700 nm": 12, "700 to 1350 nm": 3.6}, "mean_interband_ε2_from_800_to_2500_nm": 45}, "ground_state": {"method": "r²SCAN", "program": "dft", "energy_above_hull_meV_per_atom": 28, "magnetic_order": "ferromagnetic"}, "notes_on_the_results": {"notes": ["The free electrons' plasma energy is 6.08 eV (6.1 across c and 6.0 along c). The mean ε₁ first rises through zero at 10.35 eV, but with an ε₂ of 2.2 that is too damped to count as a plasmon. With such a loss a zero counts only if its width is under a fifth of its energy, and this one's width is more than that energy. The mean ε has no plasmon up to 24 eV.", "Up to 8 eV, the mean ε₂ of the transitions between bands has a local peak of 5.0 at 6.9 eV. It is already over 1 at 0.3 eV, the lowest energy that is looked at, so no onset is given.", "The absorption of a small sphere of it in water has no strong, clear peak between 0.5 and 5 eV, but rises to 111 μm² per μm³ by 5 eV. The sphere's plasmon needs ε₁ near −3.5 and a small ε₂.", "The remaining notes are on the crystal's structure and ground state.", "The ground state leaves out spin–orbit coupling, which is strong on Rh, and can change or remove the moments, and with them the order and any gap."]}, "run_times": {"this_property": ["r²SCAN single point with independent-particle optics (9 atoms, 1,029 k-points, 165 bands, k·p interpolation between the k-points, spin-polarised): 4.9 min on 4 vCPUs (AMD EPYC)."]}}